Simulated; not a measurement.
{"formula": "BaSrSnBr6", "space_group": "P4_2nm", "property": "orbital make-up of the electronic states", "method": {"name": "r²SCAN+rVV10, with Löwdin's projections of the states", "program": "our DFT code", "known_error": "In our tests on 61 crystals, our DFT code and VASP agreed within 0.05 eV on a centre and 1 point on a share nine times in ten, but another choice of orbitals often changes a share by 10 to 60% of itself, and typically moves a centre by 0.1 eV, or by 0.3 for an early metal's d and 0.7 for a metal's p."}, "notes": ["Our DFT code projects the states on free atoms' orbitals, made orthogonal by Löwdin's method, and our own script averages over energy, so counts and shares are approximate.", "A shell's centre is the mean energy of the middle 80% of its filled states, over all its element's atoms, and its marks are the means around their 10% and 90% points. Its count includes its share of the bonds, so a formally empty shell has one too.", "Energies are from the valence-band top, and states are counted down to −17 eV. A shell may have gaps between its marks, so its centre is a mean and needn't be a level. Weight in a distant band can pull a mark far out, and the centre too.", "The shares of the highest filled and the lowest empty state are means over any states that are degenerate with them. Those within 0.3 eV can differ, since a flatter band nearby can outweigh that state.", "The rest of the states lies in shells that aren't named, such as most elements' outer s, or in no orbital, as between the atoms. Most metals' empty p shells aren't projected on, so their neighbours' counts and shares take in part of that weight.", "The empty d shells of Ba and Sr are projected on for the shares, and not for the counts.", "The d shells of Ba and Sr are wide enough to take in part of the neighbours' states, so their weight in the filled states can be too high.", "These states are calculated without spin–orbit coupling, which would split Ba 5p, Br 4p and Sn 5p.", "The remaining notes are on the crystal's structure and ground state.", "The gap of a halide in r²SCAN+rVV10 is typically 25 to 35% too narrow, by our tests.", "With spin–orbit coupling a gap in r²SCAN+rVV10 is usually too narrow, so it needn't be nearer the real one than the gap without."], "structure": {"cell": {"a": 7.124, "c": 14.078}, "sites": [["Ba", "2a", 0, 0, 0], ["Sr", "2a", 0, 0, 0.3334], ["Sn", "2a", 0, 0, 0.6674], ["Br", "4c", 0.1861, 0.1861, 0.5031], ["Br", "4c", 0.1992, 0.1992, 0.8231], ["Br", "4c", 0.2049, 0.2049, 0.1744]], "relaxed_in": "r²SCAN+rVV10", "starting_structure": "a calculated one from the Alexandria database"}, "values": {"filled_shells": {"Ba 5p": {"electrons_per_atom": 6.0, "centre_eV": -11.87, "lower_mark_eV": -12.5, "upper_mark_eV": -11.8}, "Sn 5s": {"electrons_per_atom": 2.0, "centre_eV": -4.63, "lower_mark_eV": -6.7, "upper_mark_eV": -0.1}, "Sn 5p": {"electrons_per_atom": 1.4, "centre_eV": null, "lower_mark_eV": null, "upper_mark_eV": -2.5}, "Br 4p": {"electrons_per_atom": 5.7, "centre_eV": -1.86, "lower_mark_eV": -2.9, "upper_mark_eV": -1.1}}, "shares_within_0.3_eV_of_the_valence_band_top_percent": {"Br 4p": 64, "Sn 5s": 28, "Sr 4d": 2, "Ba 5d": 2, "the rest": 3}, "shares_within_0.3_eV_of_the_conduction_band_bottom_percent": {"Sn 5p": 63, "Br 4p": 11, "Ba 5d": 7, "Sr 4d": 6, "the rest": 13}, "shares_of_the_highest_filled_state_percent": {"Br 4p": 66, "Sn 5s": 29, "Sr 4d": 2, "Ba 5d": 2, "the rest": 2}, "shares_of_the_lowest_empty_state_percent": {"Sn 5p": 59, "Ba 5d": 13, "Sr 4d": 10, "Br 4p": 6, "the rest": 12}}, "ground_state": {"method": "r²SCAN+rVV10", "program": "our DFT code", "energy_above_hull_meV_per_atom": 98, "magnetic_order": "none"}, "notes_on_the_results": {"notes": ["Part of Sn 5p lies far down, among the s bands, which pull its lower mark down to −14.1 eV, and can pull its centre too, which comes out at −4.14 eV, so neither is given as a value.", "The highest energy at which Ba 5p holds most of the states is −11.82 eV, and the next band begins 5.65 eV above that."]}, "run_times": {"this_property": ["Our DFT code, r²SCAN+rVV10 single point with density of states, 2 runs (18 atoms, 48 k-points, 256-point k-mesh for the density of states): 66 to 69 s each on 16 vCPUs (Intel Xeon).", "Of these, the runs added for the analysis of the shells (methods run: r²SCAN+rVV10) used 18 vCPU-minutes.", "Of these, the runs added for the analysis of the band edges (methods run: r²SCAN+rVV10) used 18 vCPU-minutes.", "A calculation may also rest on runs that weren't added for it."]}}